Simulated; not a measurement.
{"formula": "Cs4InCl5", "space_group": "I4", "property": "electric field gradients and quadrupole couplings", "method": {"name": "r²SCAN+rVV10", "program": "dft", "known_error": "In our tests on 74 crystals, 83 quadrupole couplings of various elements lay typically 10% from the measured ones, and within 25% four times in five, though small ones can be far off."}, "notes": ["The gradients are for atoms at rest. Vzz is the tensor's principal value of largest size. A coupling is the size of eQVzz/h, for the isotope's tabulated quadrupole moment Q (Stone, IAEA, INDC(NDS)-0833, 2021). A site's number counts its element's sites in the structure's order.", "Spin–orbit coupling is left out, which can move the gradients at and beside In. In our tests it moved some heavy elements' by next to nothing, and Bi's in Bi₂Se₃ by over half.", "The remaining notes are on the crystal's structure and ground state.", "The gap of a halide in r²SCAN+rVV10 is typically 25 to 35% too narrow, by our tests."], "caution": "The crystal's structure or ground state is in some doubt; see the notes after the results.", "structure": {"cell": {"a": 10.57, "c": 6.903}, "sites": [["Cs", "8c", 0.0941, 0.2912, 0], ["In", "2a", 0, 0, 0.5515], ["Cl", "2a", 0, 0, 0.1663], ["Cl", "8c", 0.0913, 0.2866, 0.5008]], "relaxed_in": "r²SCAN+rVV10", "starting_structure": "a calculated one from the Alexandria database"}, "values": {"sites": {"Cs": {"Vzz_1e21_V_per_m2": -3.67, "asymmetry": 0.8, "isotope": "133Cs", "quadrupole_coupling_size_MHz": 0.304, "highest_NQR_line_MHz": 0.061}, "In": {"Vzz_1e21_V_per_m2": -12.3, "asymmetry": 0.0, "isotope": "115In", "quadrupole_coupling_size_MHz": 229, "highest_NQR_line_MHz": 38.1}, "Cl1": {"Vzz_1e21_V_per_m2": 6.58, "asymmetry": 0.0, "Vzz_axis": "along c (towards a neighbouring In)", "isotope": "35Cl", "quadrupole_coupling_size_MHz": 13.0, "highest_NQR_line_MHz": 6.5}, "Cl2": {"Vzz_1e21_V_per_m2": 1.99, "asymmetry": 0.18, "Vzz_axis": "along its bonds to Cs and In", "isotope": "35Cl", "quadrupole_coupling_size_MHz": 3.94, "highest_NQR_line_MHz": 1.98}}}, "ground_state": {"method": "r²SCAN+rVV10", "program": "dft", "energy_above_hull_meV_per_atom": 63, "magnetic_order": "none"}, "notes_on_the_results": {"notes": ["By Löwdin's projections, Cl1's p orbital along the axis of Vzz holds 1.73 electrons, and the two across it 1.85 each on average; Cl2's p orbital along the axis of Vzz holds 1.81 electrons, and the two across it 1.83 each on average. These counts move charge from anions to cations, so they compare only between sites with like neighbours, and to about 0.03 electron. In our tests an imbalance of under 0.2 electron followed the gradient poorly.", "The remaining notes are on the crystal's structure and ground state.", "The crystal's relaxation moved far from the starting structure."]}, "run_times": {"this_property": ["r²SCAN+rVV10 single point with electric field gradients (10 atoms, 96 k-points): 59 s on 4 vCPUs (Intel Xeon).", "r²SCAN+rVV10 single point (10 atoms, 96 k-points): 52 s on 4 vCPUs (Intel Xeon).", "Together these used 7.4 vCPU-minutes."]}}